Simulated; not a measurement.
{"material": "ErS on Si(001)", "family": "metallic compounds on silicon and germanium", "design": {"semiconductor": "Si", "face": "(001)", "contact": "ErS"}, "name": "ErS on Si(001)", "semiconductor": "Si", "semiconductor_face": "(001)", "contact": "ErS", "contact_structure": "relaxed from COD 1527342", "contact_space_group": "Fm-3m", "spin": "none, so any magnetic order is left out", "terminating_element": null, "segregated_element": null, "method": "Periodic cells of alternating semiconductor and contact, each with two interfaces and its own orientation of the contact, which takes the strain. The learned potential PET-MAD chose each cell's endings and arrangement. Our DFT code then relaxed all but the semiconductor's middle in r²SCAN (PAW, 480 eV). A barrier joins r²SCAN's Fermi level to the bulk's HSE06 band edges through the electrostatic potential in that middle, with spin–orbit coupling in the valence edge. It and the interface energy are means of the cell's two interfaces. The interface energy is against the bulk semiconductor and the strained contact, whose strain energy is the learned potential's, at the chemical potentials given, which are in the middle of any range that is left free, and against the pure element for any added atoms. That with no reservoir has each cell at the potentials that favour it least, of those that the two crystals allow. A relaxation has settled once its forces are under 0.12 eV/Å and the next step promises under 0.03 eV, or once they are under 0.35 eV/Å and two steps have gained under 0.03 eV.", "check_against_measurements": {"summary": "This method failed its comparison with measurements on such contacts. Against published barriers of 12 compound contacts on Si and Ge, half of them sputtered nitrides and most with one reading, it was 0.30 eV off (root mean square). The difference between two contacts was 0.36 eV off, which is worse than the 0.26 eV of predicting none, and had the right sign in only 7 of 18 pairs that differ by 0.2 eV or more. Three of the nitrides, including the worst miss, had an amorphous layer at the interface, which the calculation lacks, but it fails without them too. SiGe and interface energies are unchecked. So these values are this method's, and aren't known to be a real contact's.", "properties": {}}, "known_limit": "Where our DFT code holds a lanthanide's 4f shell in the core, it uses pslibrary's PAW files with an added f projector. That projector was set by agreement with VASP, so a repeat in VASP isn't wholly independent.", "notes": ["the 4f electrons of Er are held in the core, as for a trivalent atom", "every interface is clean and at 0 K; the search lets the outer 3 to 4 Å of each crystal mix, which for a reactive metal can take up most or all of the contact, as that may be only 11 Å thick", "the search is short and can miss the lowest arrangement, and the barriers have no image lowering or band bending", "the k-mesh is shifted to leave out the zone's centre, so states at a band's very edge aren't sampled; a negative barrier means that the Fermi level lies in the band, and its size is rough", "VASP supplied the band edges' small steps from the k-mesh to the true extrema, and the spin–orbit shift", "the learned potential was given Y in place of Er"], "caution": "Some of these results are doubtful; see the notes after them.", "electron_barrier_eV": 0.72, "hole_barrier_eV": 0.39, "hse06_band_gap_eV": 1.12, "interface_energy_J_per_m2": 0.7, "interface_energy_with_no_reservoir_J_per_m2": 0.7, "values_are": "means over the cells", "cells_without_a_result": 0, "barrier_standard_error_eV": 0.24, "barrier_standard_error_is": "from the difference between a cell's two interfaces", "chemical_potentials_against_the_elements_eV": {"Si": 0.0, "Er": -2.24, "S": -2.24}, "cells": [{"contact_face": "(100)", "contact_strains_percent": [-0.0, -0.0], "area_angstrom2": 59.2, "formula": "Er20S20Si76", "electron_barrier_eV": 0.83, "hole_barrier_eV": 0.29, "interface_energy_J_per_m2": 0.61, "rough_electron_barriers_at_the_semiconductors_upper_and_lower_faces_from_the_field_in_its_middle_eV": [0.36, 1.31], "k_mesh": [4, 4, 1], "largest_force_eV_per_angstrom": 0.102, "relaxation_settled": true, "thickest_mixed_layer_angstrom": 0.0, "contact_atoms": 40, "contact_atoms_over_3.6_angstrom_from_the_semiconductors": 32, "structure_from_the_learned_potential": {"lattice_angstrom": [[7.693, 0.0, 0.0], [0.0, 7.693, 0.0], [-1.919, 3.815, 41.681]], "species": ["Er", "Er", "S", "S", "S", "S", "Er", "Er", "S", "S", "S", "S", "Er", "Er", "Er", "Er", "Si", "Si", "Si", "Si", "Si", "Si", "Si", "Si", "Si", "Si", "Si", "Si", "Si", "Si", "Si", "Si", "Si", "Si", "Si", "Si", "Si", "Si", "Si", "Si", "Si", "Si", "Si", "Si", "Si", "Si", "Si", "Si", "Si", "Si", "Si", "Si", "Si", "Si", "Si", "Si", "Si", "Si", "Si", "Si", "Si", "Si", "Si", "Si", "Si", "Si", "Si", "Si", "Si", "Si", "Si", "Si", "Si", "Si", "Si", "Si", "Si", "Si", "Si", "Si", "Si", "Si", "Si", "Si", "Si", "Si", "Si", "Si", "Si", "Si", "Si", "Si", "Er", "Er", "Er", "Er", "S", "S", "S", "S", "Er", "Er", "Er", "Er", "S", "S", "S", "S", "Er", "Er", "Er", "Er", "S", "S", "S", "S"], "cartesian_positions_angstrom": [[1.916, 5.791, -17.411], [1.916, 1.941, -17.41], [-0.01, 3.868, -17.255], [-0.01, 0.021, -17.232], [3.842, 3.868, -17.255], [3.841, 0.021, -17.232], [5.763, 5.792, -17.347], [5.763, 1.941, -17.347], [1.914, 1.945, -14.644], [1.914, 5.79, -14.645], [5.76, 5.79, -14.481], [5.76, 1.945, -14.48], [0.002, 3.867, -14.399], [0.002, 0.02, -14.393], [3.825, 0.02, -14.388], [3.825, 3.867, -14.394], [3.164, 7.698, -11.522], [0.689, 3.852, -11.53], [3.164, 3.852, -11.526], [0.69, 7.698, -11.526], [3.708, 1.932, -10.237], [0.146, 1.93, -10.239], [0.146, 5.774, -10.239], [3.708, 5.776, -10.236], [5.773, 1.926, -9.015], [5.773, 5.774, -9.014], [1.926, 1.929, -8.716], [1.926, 5.775, -8.715], [5.774, 3.85, -7.589], [5.773, 7.697, -7.588], [1.925, 3.852, -7.395], [1.925, 7.698, -7.396], [3.886, 3.847, -6.127], [3.885, 0.0, -6.127], [-0.035, 3.847, -6.126], [-0.035, 0.0, -6.126], [3.846, 5.77, -4.76], [3.846, 1.923, -4.76], [0.0, 5.77, -4.76], [0.0, 1.923, -4.76], [5.77, 1.923, -3.4], [5.77, 5.77, -3.4], [1.923, 1.923, -3.4], [1.923, 5.77, -3.4], [5.77, 3.846, -2.04], [5.77, 7.693, -2.04], [1.923, 3.846, -2.04], [1.923, 7.693, -2.04], [0.0, 0.0, -0.68], [0.0, 3.846, -0.68], [3.846, 0.0, -0.68], [3.846, 3.846, -0.68], [0.0, 1.923, 0.68], [0.0, 5.77, 0.68], [3.846, 1.923, 0.68], [3.846, 5.77, 0.68], [1.923, 5.77, 2.04], [1.923, 1.923, 2.04], [5.77, 5.77, 2.04], [5.77, 1.923, 2.04], [1.923, 7.693, 3.4], [1.923, 3.846, 3.4], [5.77, 7.693, 3.4], [5.77, 3.846, 3.4], [3.846, 3.846, 4.76], [3.846, 0.0, 4.76], [0.0, 3.846, 4.76], [0.0, 0.0, 4.76], [3.844, 5.767, 6.124], [3.845, 1.924, 6.124], [7.691, 5.767, 6.122], [7.691, 1.924, 6.122], [5.768, 1.926, 7.487], [1.92, 5.758, 7.487], [5.768, 5.758, 7.487], [1.92, 1.926, 7.488], [5.765, 7.688, 8.837], [1.918, 7.688, 8.837], [1.92, 3.842, 8.866], [5.766, 3.842, 8.866], [3.841, 7.685, 10.19], [7.688, 7.685, 10.191], [3.843, 3.839, 10.226], [-0.004, 3.839, 10.228], [3.842, 5.783, 11.583], [7.689, 5.783, 11.586], [3.84, 1.894, 11.582], [7.686, 1.893, 11.585], [1.92, 5.917, 12.971], [5.762, 5.917, 12.971], [5.76, 1.757, 12.97], [1.918, 1.757, 12.971], [7.684, 3.838, 14.116], [3.837, 3.838, 14.128], [1.919, 7.681, 15.406], [5.761, 7.681, 15.406], [7.687, 1.844, 16.065], [3.841, 1.845, 16.079], [7.688, 5.827, 16.069], [3.842, 5.825, 16.082], [7.689, 1.925, 18.739], [3.842, 1.924, 18.758], [7.689, 5.75, 18.743], [3.843, 5.751, 18.762], [5.765, 7.685, 18.791], [1.919, 7.685, 18.79], [5.764, 3.838, 18.851], [1.921, 3.838, 18.85], [5.769, 7.683, 21.639], [5.768, 3.837, 21.675], [1.919, 7.683, 21.638], [1.919, 3.837, 21.674], [3.843, 1.912, 21.563], [3.843, 5.763, 21.564], [7.689, 1.912, 21.521], [7.69, 5.763, 21.522]]}, "structure_relaxed_in_r2scan": {"lattice_angstrom": [[7.693, 0.0, 0.0], [0.0, 7.693, 0.0], [-1.92, 3.819, 41.509]], "species": ["Er", "Er", "S", "S", "S", "S", "Er", "Er", "S", "S", "S", "S", "Er", "Er", "Er", "Er", "Si", "Si", "Si", "Si", "Si", "Si", "Si", "Si", "Si", "Si", "Si", "Si", "Si", "Si", "Si", "Si", "Si", "Si", "Si", "Si", "Si", "Si", "Si", "Si", "Si", "Si", "Si", "Si", "Si", "Si", "Si", "Si", "Si", "Si", "Si", "Si", "Si", "Si", "Si", "Si", "Si", "Si", "Si", "Si", "Si", "Si", "Si", "Si", "Si", "Si", "Si", "Si", "Si", "Si", "Si", "Si", "Si", "Si", "Si", "Si", "Si", "Si", "Si", "Si", "Si", "Si", "Si", "Si", "Si", "Si", "Si", "Si", "Si", "Si", "Si", "Si", "Er", "Er", "Er", "Er", "S", "S", "S", "S", "Er", "Er", "Er", "Er", "S", "S", "S", "S", "Er", "Er", "Er", "Er", "S", "S", "S", "S"], "cartesian_positions_angstrom": [[1.915, 5.79, -17.346], [1.915, 1.939, -17.346], [-0.009, 3.865, -17.148], [-0.01, 0.018, -17.142], [3.84, 3.865, -17.148], [3.84, 0.018, -17.142], [5.762, 5.789, -17.309], [5.762, 1.941, -17.309], [1.914, 1.944, -14.645], [1.914, 5.786, -14.645], [5.761, 5.788, -14.514], [5.761, 1.944, -14.514], [0.008, 3.866, -14.301], [0.008, 0.02, -14.306], [3.819, 0.02, -14.305], [3.82, 3.866, -14.3], [3.157, 7.695, -11.527], [0.695, 3.85, -11.529], [3.157, 3.849, -11.525], [0.695, 7.696, -11.53], [3.712, 1.925, -10.254], [0.138, 1.926, -10.257], [0.138, 5.773, -10.257], [3.712, 5.772, -10.254], [5.772, 1.925, -9.029], [5.772, 5.771, -9.029], [1.924, 1.925, -8.733], [1.924, 5.773, -8.734], [5.771, 3.848, -7.604], [5.771, 7.694, -7.604], [1.924, 3.849, -7.413], [1.924, 7.695, -7.412], [3.887, 3.847, -6.136], [3.887, 0.0, -6.136], [-0.039, 3.847, -6.135], [-0.039, 0.0, -6.135], [3.846, 5.77, -4.76], [3.846, 1.923, -4.76], [0.0, 5.77, -4.76], [0.0, 1.923, -4.76], [5.77, 1.923, -3.4], [5.77, 5.77, -3.4], [1.923, 1.923, -3.4], [1.923, 5.77, -3.4], [5.77, 3.846, -2.04], [5.77, 7.693, -2.04], [1.923, 3.846, -2.04], [1.923, 7.693, -2.04], [0.0, 0.0, -0.68], [0.0, 3.846, -0.68], [3.846, 0.0, -0.68], [3.846, 3.846, -0.68], [0.0, 1.923, 0.68], [0.0, 5.77, 0.68], [3.846, 1.923, 0.68], [3.846, 5.77, 0.68], [1.923, 5.77, 2.04], [1.923, 1.923, 2.04], [5.77, 5.77, 2.04], [5.77, 1.923, 2.04], [1.923, 7.693, 3.4], [1.923, 3.846, 3.4], [5.77, 7.693, 3.4], [5.77, 3.846, 3.4], [3.846, 3.846, 4.76], [3.846, 0.0, 4.76], [0.0, 3.846, 4.76], [0.0, 0.0, 4.76], [3.845, 5.771, 6.131], [3.846, 1.921, 6.131], [7.691, 5.771, 6.131], [7.691, 1.921, 6.131], [5.768, 1.919, 7.503], [1.922, 5.768, 7.502], [5.768, 5.768, 7.503], [1.922, 1.919, 7.502], [5.767, 7.689, 8.88], [1.921, 7.689, 8.879], [1.921, 3.843, 8.865], [5.768, 3.843, 8.866], [3.844, 7.688, 10.25], [7.69, 7.688, 10.251], [3.844, 3.842, 10.223], [-0.002, 3.842, 10.225], [3.844, 5.753, 11.622], [7.69, 5.754, 11.624], [3.843, 1.929, 11.622], [7.689, 1.928, 11.623], [1.921, 5.828, 13.011], [5.766, 5.828, 13.011], [5.765, 1.853, 13.01], [1.92, 1.853, 13.01], [7.689, 3.839, 14.173], [3.842, 3.839, 14.176], [1.919, 7.686, 15.314], [5.765, 7.686, 15.314], [7.688, 1.807, 16.065], [3.842, 1.808, 16.069], [7.689, 5.87, 16.064], [3.842, 5.869, 16.068], [7.689, 1.926, 18.698], [3.842, 1.926, 18.699], [7.689, 5.748, 18.698], [3.843, 5.748, 18.698], [5.763, 7.683, 18.824], [1.922, 7.683, 18.823], [5.763, 3.837, 18.848], [1.922, 3.837, 18.848], [5.772, 7.684, 21.608], [5.772, 3.837, 21.609], [1.913, 7.684, 21.607], [1.914, 3.837, 21.608], [3.843, 1.911, 21.466], [3.843, 5.764, 21.466], [7.689, 1.911, 21.439], [7.689, 5.763, 21.439]]}}, {"contact_face": "(100)", "contact_strains_percent": [-0.0, -0.0], "area_angstrom2": 74.0, "formula": "Er25S25Si80", "electron_barrier_eV": 0.61, "hole_barrier_eV": 0.5, "interface_energy_J_per_m2": 0.78, "k_mesh": [4, 4, 1], "largest_force_eV_per_angstrom": 0.051, "relaxation_settled": true, "thickest_mixed_layer_angstrom": 0.0, "contact_atoms": 50, "contact_atoms_over_3.6_angstrom_from_the_semiconductors": 32, "structure_from_the_learned_potential": {"lattice_angstrom": [[3.846, 7.693, 0.0], [-7.693, 3.846, 0.0], [3.155, -0.329, 37.399]], "species": ["S", "S", "Er", "Er", "S", "Er", "Er", "S", "Er", "S", "S", "S", "S", "S", "S", "Er", "Er", "Er", "Er", "Er", "Si", "Si", "Si", "Si", "Si", "Si", "Si", "Si", "Si", "Si", "Si", "Si", "Si", "Si", "Si", "Si", "Si", "Si", "Si", "Si", "Si", "Si", "Si", "Si", "Si", "Si", "Si", "Si", "Si", "Si", "Si", "Si", "Si", "Si", "Si", "Si", "Si", "Si", "Si", "Si", "Si", "Si", "Si", "Si", "Si", "Si", "Si", "Si", "Si", "Si", "Si", "Si", "Si", "Si", "Si", "Si", "Si", "Si", "Si", "Si", "Si", "Si", "Si", "Si", "Si", "Si", "Si", "Si", "Si", "Si", "Si", "Si", "Si", "Si", "Si", "Si", "Si", "Si", "Si", "Si", "Er", "Er", "Er", "Er", "S", "Er", "S", "S", "S", "S", "S", "Er", "S", "Er", "Er", "S", "Er", "Er", "S", "S", "Er", "Er", "Er", "Er", "Er", "S", "S", "S", "S", "S"], "cartesian_positions_angstrom": [[-1.598, 6.897, -15.884], [-4.664, 4.571, -15.914], [-4.285, 7.257, -16.019], [-1.2, 9.575, -16.006], [-3.902, 9.96, -15.895], [0.349, 1.119, -15.969], [1.088, 6.529, -15.927], [-2.346, 1.528, -15.784], [-1.984, 4.221, -15.924], [0.705, 3.825, -15.766], [-4.304, 7.18, -13.296], [-1.197, 9.556, -13.267], [0.471, 1.041, -13.181], [1.112, 6.621, -13.14], [-2.0, 4.319, -13.126], [-3.878, 9.878, -13.088], [0.673, 3.881, -12.694], [-2.249, 1.608, -12.451], [-4.566, 4.525, -12.254], [-1.543, 7.022, -11.883], [-0.064, 9.645, -10.307], [-3.811, 8.906, -10.238], [-0.078, 2.701, -10.149], [-0.025, 5.167, -10.063], [-3.801, 6.392, -10.069], [-5.819, 5.876, -8.889], [-1.937, 9.555, -8.91], [1.969, 5.65, -8.892], [-1.995, 1.99, -8.902], [-1.926, 5.79, -8.743], [1.979, 7.682, -7.602], [-5.812, 3.854, -7.595], [-2.005, 3.836, -7.445], [-1.837, 7.724, -7.422], [1.928, 3.85, -7.399], [0.091, 7.694, -6.128], [-3.927, 3.849, -6.13], [-3.806, 7.689, -6.1], [-7.689, 3.85, -6.163], [-0.038, 3.846, -6.109], [0.0, 9.616, -4.76], [-3.846, 5.77, -4.76], [-3.846, 9.616, -4.76], [0.0, 1.923, -4.76], [0.0, 5.77, -4.76], [1.923, 5.77, -3.4], [-1.923, 1.923, -3.4], [-1.923, 5.77, -3.4], [-1.923, 9.616, -3.4], [-5.77, 5.77, -3.4], [1.923, 7.693, -2.04], [-1.923, 3.846, -2.04], [-1.923, 7.693, -2.04], [-5.77, 3.846, -2.04], [-5.77, 7.693, -2.04], [-3.846, 7.693, -0.68], [-7.693, 3.846, -0.68], [0.0, 3.846, -0.68], [0.0, 7.693, -0.68], [-3.846, 3.846, -0.68], [-3.846, 9.616, 0.68], [0.0, 1.923, 0.68], [0.0, 5.77, 0.68], [0.0, 9.616, 0.68], [-3.846, 5.77, 0.68], [-1.923, 5.77, 2.04], [-1.923, 9.616, 2.04], [-5.77, 5.77, 2.04], [1.923, 5.77, 2.04], [-1.923, 1.923, 2.04], [-1.923, 7.693, 3.4], [-5.77, 3.846, 3.4], [-5.77, 7.693, 3.4], [1.923, 7.693, 3.4], [-1.923, 3.846, 3.4], [0.0, 3.846, 4.76], [0.0, 7.693, 4.76], [-3.846, 3.846, 4.76], [-3.846, 7.693, 4.76], [-3.846, 11.539, 4.76], [-0.093, 5.768, 6.129], [0.039, 9.616, 6.107], [-3.849, 5.766, 6.164], [-3.89, 9.62, 6.099], [0.084, 1.921, 6.132], [-1.929, 9.616, 7.392], [1.834, 5.738, 7.423], [-1.841, 1.931, 7.444], [-5.724, 5.766, 7.598], [-1.979, 5.781, 7.604], [1.93, 7.671, 8.746], [-1.97, 7.817, 8.885], [-5.721, 3.74, 8.884], [-5.757, 7.759, 8.918], [-1.848, 3.778, 8.902], [-3.886, 10.924, 10.077], [0.022, 8.296, 10.058], [-3.771, 3.065, 10.146], [-3.876, 8.41, 10.244], [0.06, 3.805, 10.315], [1.53, 6.43, 11.877], [-6.994, 5.084, 12.288], [-1.615, 4.156, 12.453], [-0.695, 9.572, 12.689], [-1.872, 1.445, 13.129], [-3.832, 7.424, 13.088], [-1.127, 6.834, 13.141], [-4.334, 4.719, 13.186], [1.182, 3.901, 13.271], [-3.41, 10.118, 13.306], [-0.726, 9.63, 15.769], [-1.882, 1.539, 15.928], [-1.52, 4.234, 15.783], [-1.104, 6.924, 15.929], [-4.214, 4.64, 15.973], [-3.81, 7.341, 15.898], [1.183, 3.878, 16.011], [-3.426, 10.042, 16.027], [-6.895, 5.037, 15.909], [1.579, 6.558, 15.887], [-0.735, 9.641, 18.663], [-6.889, 5.018, 18.742], [-1.511, 4.258, 18.652], [-3.818, 7.329, 18.733], [1.57, 6.561, 18.7], [-4.201, 4.64, 18.703], [1.18, 3.868, 18.744], [-1.125, 6.949, 18.658], [-3.43, 10.022, 18.749], [-1.889, 1.564, 18.663]]}, "structure_relaxed_in_r2scan": {"lattice_angstrom": [[3.846, 7.693, 0.0], [-7.693, 3.846, 0.0], [3.181, -0.31, 37.147]], "species": ["S", "S", "Er", "Er", "S", "Er", "Er", "S", "Er", "S", "S", "S", "S", "S", "S", "Er", "Er", "Er", "Er", "Er", "Si", "Si", "Si", "Si", "Si", "Si", "Si", "Si", "Si", "Si", "Si", "Si", "Si", "Si", "Si", "Si", "Si", "Si", "Si", "Si", "Si", "Si", "Si", "Si", "Si", "Si", "Si", "Si", "Si", "Si", "Si", "Si", "Si", "Si", "Si", "Si", "Si", "Si", "Si", "Si", "Si", "Si", "Si", "Si", "Si", "Si", "Si", "Si", "Si", "Si", "Si", "Si", "Si", "Si", "Si", "Si", "Si", "Si", "Si", "Si", "Si", "Si", "Si", "Si", "Si", "Si", "Si", "Si", "Si", "Si", "Si", "Si", "Si", "Si", "Si", "Si", "Si", "Si", "Si", "Si", "Er", "Er", "Er", "Er", "S", "Er", "S", "S", "S", "S", "S", "Er", "S", "Er", "Er", "S", "Er", "Er", "S", "S", "Er", "Er", "Er", "Er", "Er", "S", "S", "S", "S", "S"], "cartesian_positions_angstrom": [[-1.621, 6.886, -15.796], [-4.692, 4.56, -15.795], [-4.312, 7.241, -15.87], [-1.232, 9.558, -15.881], [-3.931, 9.95, -15.8], [0.329, 1.108, -15.829], [1.068, 6.53, -15.807], [-2.365, 1.518, -15.692], [-2.005, 4.218, -15.828], [0.688, 3.815, -15.704], [-4.377, 7.214, -13.218], [-1.216, 9.551, -13.211], [0.423, 1.03, -13.12], [1.121, 6.616, -13.095], [-2.016, 4.321, -13.107], [-3.882, 9.877, -13.012], [0.618, 3.89, -12.665], [-2.308, 1.623, -12.474], [-4.562, 4.554, -12.29], [-1.51, 7.061, -11.762], [-0.042, 9.668, -10.281], [-3.784, 8.888, -10.241], [-0.094, 2.721, -10.148], [-0.034, 5.161, -10.045], [-3.795, 6.346, -10.071], [-5.828, 5.884, -8.9], [-1.93, 9.546, -8.896], [1.975, 5.641, -8.899], [-1.991, 1.991, -8.886], [-1.934, 5.776, -8.73], [1.983, 7.675, -7.607], [-5.815, 3.858, -7.598], [-2.001, 3.831, -7.422], [-1.825, 7.711, -7.42], [1.932, 3.847, -7.402], [0.098, 7.691, -6.127], [-3.929, 3.85, -6.127], [-3.8, 7.688, -6.106], [-7.691, 3.848, -6.164], [-0.03, 3.848, -6.108], [0.0, 9.616, -4.76], [-3.846, 5.77, -4.76], [-3.846, 9.616, -4.76], [0.0, 1.923, -4.76], [0.0, 5.77, -4.76], [1.923, 5.77, -3.4], [-1.923, 1.923, -3.4], [-1.923, 5.77, -3.4], [-1.923, 9.616, -3.4], [-5.77, 5.77, -3.4], [1.923, 7.693, -2.04], [-1.923, 3.846, -2.04], [-1.923, 7.693, -2.04], [-5.77, 3.846, -2.04], [-5.77, 7.693, -2.04], [-3.846, 7.693, -0.68], [-7.693, 3.846, -0.68], [0.0, 3.846, -0.68], [0.0, 7.693, -0.68], [-3.846, 3.846, -0.68], [-3.846, 9.616, 0.68], [0.0, 1.923, 0.68], [0.0, 5.77, 0.68], [0.0, 9.616, 0.68], [-3.846, 5.77, 0.68], [-1.923, 5.77, 2.04], [-1.923, 9.616, 2.04], [-5.77, 5.77, 2.04], [1.923, 5.77, 2.04], [-1.923, 1.923, 2.04], [-1.923, 7.693, 3.4], [-5.77, 3.846, 3.4], [-5.77, 7.693, 3.4], [1.923, 7.693, 3.4], [-1.923, 3.846, 3.4], [0.0, 3.846, 4.76], [0.0, 7.693, 4.76], [-3.846, 3.846, 4.76], [-3.846, 7.693, 4.76], [-3.846, 11.539, 4.76], [-0.099, 5.771, 6.13], [0.029, 9.614, 6.11], [-3.849, 5.767, 6.166], [-3.894, 9.621, 6.108], [0.082, 1.919, 6.13], [-1.934, 9.615, 7.406], [1.824, 5.75, 7.425], [-1.846, 1.936, 7.427], [-5.724, 5.757, 7.603], [-1.984, 5.786, 7.612], [1.933, 7.684, 8.738], [-1.978, 7.821, 8.905], [-5.715, 3.73, 8.907], [-5.766, 7.762, 8.903], [-1.858, 3.776, 8.892], [-3.899, 10.962, 10.084], [0.03, 8.299, 10.053], [-3.755, 3.047, 10.158], [-3.91, 8.416, 10.253], [0.039, 3.792, 10.291], [1.501, 6.391, 11.769], [-6.988, 5.056, 12.313], [-1.549, 4.142, 12.481], [-0.628, 9.566, 12.674], [-1.842, 1.446, 13.13], [-3.823, 7.427, 13.032], [-1.131, 6.84, 13.116], [-4.282, 4.731, 13.144], [1.203, 3.906, 13.233], [-3.328, 10.088, 13.241], [-0.702, 9.64, 15.729], [-1.856, 1.545, 15.855], [-1.496, 4.244, 15.723], [-1.082, 6.925, 15.834], [-4.19, 4.653, 15.856], [-3.777, 7.351, 15.824], [1.217, 3.897, 15.908], [-3.396, 10.06, 15.896], [-6.862, 5.048, 15.824], [1.606, 6.569, 15.825], [-0.709, 9.639, 18.574], [-6.894, 5.047, 18.617], [-1.483, 4.251, 18.561], [-3.821, 7.351, 18.602], [1.581, 6.572, 18.589], [-4.188, 4.648, 18.589], [1.191, 3.881, 18.618], [-1.12, 6.948, 18.56], [-3.411, 10.042, 18.616], [-1.875, 1.57, 18.558]]}}], "notes_on_the_results": {"notes": ["at hole barriers under 0.25 eV the Fermi level is inside r²SCAN's own valence band, whose holes may hold the barrier up"]}, "run_times": ["structure search with the learned potential PET-MAD, 2 runs (116 to 130 atoms): 466 to 541 s each on 16 vCPUs (AMD EPYC, Intel Xeon).", "r²SCAN relaxation in our DFT code, 2 runs (116 to 130 atoms): 79 to 148 s each on 16 vCPUs (AMD EPYC).", "r²SCAN single point in our DFT code (116 atoms): 329 s on 16 vCPUs (AMD EPYC).", "r²SCAN single point in our DFT code (130 atoms): 85 s on 16 vCPUs (AMD EPYC)."]}